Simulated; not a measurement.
{"formula": "NaSc(SeO3)2", "space_group": "Pnma", "property": "electric field gradients and quadrupole couplings", "method": {"name": "r²SCAN", "program": "dft", "known_error": "In our tests on 74 crystals, 83 quadrupole couplings of various elements lay typically 10% from the measured ones, and within 25% four times in five, though small ones can be far off."}, "notes": ["The gradients are for atoms at rest. Vzz is the tensor's principal value of largest size. A coupling is the size of eQVzz/h, for the isotope's tabulated quadrupole moment Q (Stone, IAEA, INDC(NDS)-0833, 2021). A site's number counts its element's sites in the structure's order.", "The remaining notes are on the crystal's structure and ground state.", "The gap in r²SCAN is typically 20 to 30% too narrow, by our tests."], "values": {"sites": {"Na": {"Vzz_1e21_V_per_m2": -0.32, "asymmetry": 0.61, "Vzz_axis": "along b", "isotope": "23Na", "quadrupole_coupling_size_MHz": 0.808, "highest_NQR_line_MHz": 0.428}, "Sc": {"Vzz_1e21_V_per_m2": -1.25, "asymmetry": 0.01, "isotope": "45Sc", "quadrupole_coupling_size_MHz": 6.66, "highest_NQR_line_MHz": 1.43}, "Se1": {"Vzz_1e21_V_per_m2": -34.0, "asymmetry": 0.0}, "Se2": {"Vzz_1e21_V_per_m2": -35.7, "asymmetry": 0.03}, "O1": {"Vzz_1e21_V_per_m2": 13.2, "asymmetry": 0.01, "isotope": "17O", "quadrupole_coupling_size_MHz": 8.2, "highest_NQR_line_MHz": 2.46}, "O2": {"Vzz_1e21_V_per_m2": 13.4, "asymmetry": 0.08, "isotope": "17O", "quadrupole_coupling_size_MHz": 8.27, "highest_NQR_line_MHz": 2.48}, "O3": {"Vzz_1e21_V_per_m2": 13.5, "asymmetry": 0.06, "isotope": "17O", "quadrupole_coupling_size_MHz": 8.38, "highest_NQR_line_MHz": 2.51}, "O4": {"Vzz_1e21_V_per_m2": 13.7, "asymmetry": 0.07, "isotope": "17O", "quadrupole_coupling_size_MHz": 8.49, "highest_NQR_line_MHz": 2.54}}}, "structure": {"cell": {"a": 12.793, "b": 5.497, "c": 8.149}, "sites": [["Na", "4c", 0.1073, 0.25, 0.0129], ["Sc", "4c", 0.4008, 0.25, 0.2008], ["Se", "4c", 0.2081, 0.25, 0.4952], ["Se", "4c", 0.4293, 0.25, 0.7826], ["O", "4c", 0.336, 0.25, 0.4383], ["O", "4c", 0.476, 0.25, 0.9766], ["O", "8d", 0.0037, 0.5131, 0.1974], ["O", "8d", 0.2102, 0.0079, 0.625]], "relaxed_in": "r²SCAN", "starting_structure": "a measured one from the Crystallography Open Database"}, "ground_state": {"method": "r²SCAN", "program": "dft", "energy_above_hull_meV_per_atom": 0, "magnetic_order": "none"}, "run_times": {"this_property": ["r²SCAN single point with electric field gradients (40 atoms, 105 k-points): 18 s on 16 vCPUs (AMD EPYC)."]}}